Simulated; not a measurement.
{"formula": "CoRh3", "space_group": "P6_3/mmc", "property": "plasma frequency and Fermi velocity", "method": {"name": "r²SCAN", "program": "The DFT code and BoltzTraP2 26.3.1", "known_error": "In our tests on 28 metals, its plasma frequencies missed the measured ones by 13% in the median and were mostly too high, most of all in the magnets Fe and FeSn, at 1.7 and 2.6 times the measured."}, "notes": ["BoltzTraP2 interpolated the bands from 363 irreducible k-points. The sums over the Fermi surface are at 300 K, without spin–orbit coupling. The plasma frequency is Drude's, unscreened. All electrons are taken to have one mean free path λ, which isn't calculated. Correlations that make electrons heavier are left out.", "These are the figures of the magnetic order that is given, and can change much with that order.", "The remaining notes are on the crystal's structure and ground state.", "r²SCAN puts the magnetic metals Cr, Fe and Co too low in energy beside many of their compounds, so one that has been made can seem unstable, most of all where that element is among its competing phases.", "r²SCAN can give a metal moments that are too large, or that the real one lacks, and can choose the wrong order."], "structure": {"cell": {"a": 5.334, "c": 4.294}, "sites": [["Co", "2c", "1/3", "2/3", 0.25], ["Rh", "6h", 0.8314, 0.6628, 0.25]], "relaxed_in": "r²SCAN", "starting_structure": "a calculated one from the Alexandria database"}, "values": {"plasma_frequency_eV": 5.46, "rms_fermi_velocity_1e5_m_per_s": 4.48, "resistivity_times_mean_free_path_1e-16_ohm_m2": 7.95, "lowest_plasma_frequency_eV": 4.87, "highest_plasma_frequency_eV": 5.73, "resistivity_times_mean_free_path_along_best_axis_1e-16_ohm_m2": 7.45, "resistivity_times_mean_free_path_along_worst_axis_1e-16_ohm_m2": 9.17, "spin_polarisation_of_current_percent": 2}, "ground_state": {"method": "r²SCAN", "program": "dft", "energy_above_hull_meV_per_atom": 16, "magnetic_order": "ferromagnetic"}, "notes_on_the_results": {"notes": ["The plasma frequency is 5.73 eV in the ab plane and 4.87 along c, with a root mean square of 5.46.", "The resistivity times λ is 7.45 × 10⁻¹⁶ Ω m² in the ab plane and 9.17 along c, with a harmonic mean of 7.95.", "The mean plasma frequency is 3.89 eV for the majority spin and 3.83 eV for the minority spin, which add in squares. In these sums the two spins have 0.32 and 0.43 states per eV and atom, with root-mean-square velocities of 4.88 and 4.16 × 10⁵ m/s. With one relaxation time, the current's spin polarisation is 2%, in favour of the majority spin."]}, "run_times": {"this_property": ["r²SCAN single point with band energies, 5 runs (8 atoms, 972 k-points, spin-polarised): from 18 s (bands at 152 k-points) to 49 s (bands at 320 k-points) on 16 vCPUs (Intel Xeon), summing to 2.3 min.", "BoltzTraP2, band interpolation and Boltzmann transport, 3 runs (8 atoms, 21 bands): from 11 s (72 irreducible k-points) to 23 s (363 irreducible k-points) on 4 vCPUs, summing to 49 s.", "Together these used 40 vCPU-minutes."]}}